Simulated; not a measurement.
{"formula": "Rb2Pr2USe6", "space_group": "C2/m", "property": "magnetic ground state among collinear orders", "method": {"name": "r²SCAN+rVV10", "program": "our DFT code", "known_error": "On compounds of Ce, Yb and the actinides in our tests, it told rightly whether a magnet has a net moment or is an antiferromagnet in 29 of 41, and gave moments to 30 of 43 that have no magnetic order. Its competing phases and elements may have used any of our builds. Put on one zero, their energies agreed within 0.13 meV per atom in nine of ten, but about one magnetic run in fifty ended in another state."}, "notes": ["The moments are spins alone, and a site's is that within a sphere whose radius is about 0.4 of its atom's shortest bond.", "The values with spin–orbit coupling rest on a further run, with no atom moved and the spins started along c. All the others leave it out. That run, and the one without it on the same k-points, are VASP's in r²SCAN, since our DFT code can't add it with our PAW files that hold 4f electrons in the core. VASP's hold them there too. A small change in an actinide's spin doesn't show that the coupling matters little.", "Pr is calculated as trivalent, with its 4f electrons held in the core, so their moment and levels are left out. Its PAW file is pslibrary's, regenerated with an added f projector that was set by agreement with VASP.", "A partly filled 5f shell has several states in r²SCAN, and a calculation can end in one that is up to 0.1 eV per atom above the lowest, with another gap and another ranking of the magnetic orders.", "The moments on uranium are the spins alone, without the orbital moment, which opposes the spin and is usually as large or larger. The real moments on uranium, and their order, may be quite different, or they may vanish.", "The fillings of the 5f orbitals in these states weren't compared, so some of the difference between them may not be a coupling of the spins.", "r²SCAN puts the filled 5f levels of uranium too high and the empty ones too low, so the real gap may be much wider than r²SCAN's.", "The ground state's values with spin–orbit coupling are our DFT code's without it, plus the changes that VASP finds in r²SCAN, since our DFT code can't add it with our PAW files that hold 4f electrons in the core."], "caution": "Some of these results are doubtful; see the notes after them.", "values": {"magnetic_order_without_4f_moments": "antiferromagnetic", "kind_of_order_is_decided_in_this_method": true, "net_moment_without_4f_moments_μB_per_formula_unit": 0.0, "site_moments_without_4f_moments_μB": {"U": [2.0, -2.0]}, "with_spin_orbit": {"sizes_of_spin_moments_without_4f_moments_μB": {"U": 1.89}}, "without_it_on_the_same_k_points": {"sizes_of_spin_moments_without_4f_moments_μB": {"U": 1.98}}, "list_of_orders": [{"order": "the ground state's order (spins opposed in half of the U–U pairs at 7.40 Å, all at 7.43 Å and none at 8.42 Å)", "energy_meV_per_magnetic_atom": -48}, {"order": "spins opposed in half of the U–U pairs at 7.40 Å, all at 7.43 Å and all at 8.42 Å", "energy_meV_per_magnetic_atom": -48}, {"order": "spins opposed in all of the U–U pairs at 7.40 Å, none at 7.43 Å and all at 8.42 Å", "energy_meV_per_magnetic_atom": -19.5}, {"order": "spins opposed in all of the U–U pairs at 7.40 Å, none at 7.43 Å and none at 8.42 Å", "energy_meV_per_magnetic_atom": -19.4}, {"order": "parallel spins", "energy_meV_per_magnetic_atom": 0}]}, "structure": {"cell": {"a": 7.442, "b": 12.847, "c": 8.401, "beta": 107.58}, "sites": [["Rb", "4g", 0, 0.1704, 0], ["Pr", "4h", 0, 0.3335, 0.5], ["U", "2c", 0, 0, 0.5], ["Se", "4i", 0.2505, 0, 0.3024], ["Se", "8j", 0.2275, 0.1607, 0.6985]], "relaxed_in": "r²SCAN+rVV10", "starting_structure": "a calculated one from the Alexandria database"}, "ground_state": {"method": "r²SCAN+rVV10", "program": "our DFT code", "energy_above_hull_meV_per_atom": 23}, "notes_on_the_results": {"notes": ["By their coarse meshes of k-points, the list's energies can be several meV off.", "Spins are opposed in half of the U–U pairs at 7.42 Å and in all at 7.44 Å. The spins form alternating (110) layers, 6.2 Å apart. With its spins parallel, the net moment is 2.00 μB per formula unit, which counts the spin outside the spheres too.", "This is the lowest state found from seven collinear starts. The list's distances and energies, per U, are from rougher runs with fewer k-points, on the structure relaxed from parallel spins. With the two compared states relaxed and with the full k-points, this state lies 52 meV per U below parallel spins. The list leaves out further states, from 0.0 up.", "In its magnetic order, a distortion strains the crystal by up to 0.2%, which is averaged out in the structure that is given."]}}